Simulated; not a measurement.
{"formula": "Ca2Pd2Sn", "space_group": "C2/c", "property": "optical response and colour of a metal", "method": {"name": "r²SCAN", "program": "dft", "known_error": "In our tests on 21 metals, its reflectance near 633 nm missed the measured one by 4 percentage points in the median, but by 19 to 28 in copper, TiN and AuAl₂, and in an earlier test by 38 in VN."}, "notes": ["The spectrum is that of independent particles, without local fields or spin–orbit coupling. The free electrons' damping isn't calculated, but taken as 0.1 eV. The transitions between bands are smeared by 0.1 eV, and their lifetimes, which would smooth peaks and dips, are left out.", "A reflectance is a flat surface's at normal incidence, and the colour is that of its mirror reflection in daylight. They and ε are means over polarisations. The film is free-standing and has that mean ε, and the sunlight is AM1.5G. The sphere is far smaller than the wavelength, and a value for a range is a mean over photon energy.", "The lowest plasmon is taken as the first energy at which ε₁ rises through zero with an ε₂ under 2, or under 5 if that zero is sharp. The strongest peak of energy loss can lie far higher. Over 8 eV ε₁ often grazes zero, so the plasmon can be many eV wide, and another zero could have counted. Its energy hasn't been tested against measurement."], "caution": "The crystal's structure or ground state is in some doubt; see the notes after the results.", "structure": {"cell": {"a": 10.001, "b": 5.687, "c": 8.258, "beta": 103.51}, "sites": [["Ca", "8f", 0.15, 0.1465, 0.1497], ["Pd", "8f", 0.131, 0.3654, 0.4973], ["Sn", "4e", 0, 0.6527, 0.25]], "relaxed_in": "r²SCAN", "starting_structure": "a calculated one, made by putting other elements into a structure from the Materials Project or the Crystallography Open Database and relaxing it with the learned potential PET-OMat"}, "values": {"unscreened_plasma_energy_of_free_electrons_eV": 3.44, "least_unscreened_plasma_energy_over_polarisations_eV": 2.68, "polarisation_of_plasmon_and_onset": "in the direction in which the crystal conducts best", "lowest_plasmon_eV": 10.85, "interband_onset_eV": null, "reflectance_percent": {"450 nm": 49, "550 nm": 56, "633 nm": 60, "650 nm": 60}, "permittivity_at_633_nm": {"ε1": -6.0, "ε2": 16}, "interband_ε2": {"0.5 eV": 53, "0.75 eV": 25, "1 eV": 24, "1.25 eV": 22, "1.5 eV": 21, "2 eV": 15, "3 eV": 6.8, "5 eV": 5.6}, "plasmonic_quality_−ε1/ε2_at_633_nm": 0.38, "colour_CIELAB": {"L*": 80, "a*": 0, "b*": 7, "C*": 7}, "sunlight_absorbed_by_an_opaque_piece_percent": 42, "daylight_through_a_10_nm_film_percent": 35, "width_of_hyperbolic_range_eV": 0.0, "absorption_of_a_small_sphere_in_water_um2_per_um3": {"400 to 700 nm": 28, "700 to 1350 nm": 5.8}, "mean_interband_ε2_from_800_to_2500_nm": 26}, "ground_state": {"method": "r²SCAN", "program": "dft", "energy_above_hull_meV_per_atom": 0, "magnetic_order": "none"}, "notes_on_the_results": {"notes": ["The free electrons' plasma energy is 3.44 eV (4.5 at 3° from c, 2.8 along b and 2.7 nearly perpendicular to the bc plane). The plasmon is given for light polarised in the direction in which the crystal conducts best. That polarisation's ε₁ first rises through zero at 3.49 eV, but with an ε₂ of 3.5 that is too damped to count as a plasmon. With such a loss a zero counts only if its width is under a fifth of its energy, and this one's width is 0.77 eV. The lowest zero that is sharp, or has little loss, is the plasmon at 10.85 eV.", "Up to 8 eV, the mean ε₂ of the transitions between bands has a local peak of 7.3 at 4.4 eV. For light polarised in the direction in which the crystal conducts best, the ε₂ of the transitions between bands is already over 1 at 0.3 eV, the lowest energy that is looked at, so no onset is given. A clear window, in which it stays under 1 just above the plasmon, is looked for only where the plasmon lies under 5 eV.", "At 633 nm, by axis, ε is −13 + 13i at 17° from c, −3.6 + 16i at 31° from a and −1.7 + 18i along b. Depending on the polarisation, the reflectance runs from 54 to 69%, a contrast of 15 points.", "Between 0.5 and 5 eV, a small sphere of it in water absorbs with its most prominent peak at 3.44 eV, where its cross-section for each volume is 54 μm² per μm³ and ε is −3.4 + 6.2i for the polarisation that absorbs most. By 5 eV that cross-section has risen further, to 82. The sphere's plasmon needs ε₁ near −3.5 and a small ε₂.", "From 3.44 eV to 4.56 eV, ε₁ is negative for one polarisation and positive for another, and that is the widest of several such stretches. But to count as hyperbolic it has to be larger in size than ε₂ in both, and no such range is 0.05 eV wide. Within that stretch it comes nearest at 3.65 eV, where ε is −2.1 + 5.1i along a and 1.8 + 4.1i perpendicular to the ab plane.", "The remaining notes are on the crystal's structure and ground state.", "Learned potentials relaxed some other structures of this formula and put them higher, and DFT didn't calculate them, so one may still be lower."]}, "run_times": {"this_property": ["r²SCAN single point with independent-particle optics (10 atoms, 288 k-points, 176 bands, k·p interpolation between the k-points): 70 s on 16 vCPUs (AMD EPYC)."]}}